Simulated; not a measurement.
{"formula": "La4FeBi2", "space_group": "I4/mmm", "property": "core-level shift in X-ray photoemission", "of": {"line": "Bi 4f", "reference": "bismuth, in space group 166"}, "method": {"name": "r²SCAN without spin–orbit coupling, with a core electron lifted to the Fermi level on one atom in a supercell of 56 atoms, and the valence electrons relaxed (ΔSCF). Our own script subtracts the reference crystal's result", "program": "VASP 6.6.1", "known_error": "Our only tests on magnets were ten lines of Fe, Co, Ni, NiO, Co₃Sn₂S₂, CuBi₂O₄ and VN (to which r²SCAN gives moments), of which divalent Cu's lay 1.5 eV below the measured one, and the others from 0.7 below to 0.4 above, while in ionic oxides without moments most lines were about 1 eV too high."}, "notes": ["A positive shift is a higher binding energy than the reference's. The initial-state part is from the level's depth in the ground state, and the screening part is positive where the hole is screened less well than in the reference. Satellites, vibrations and surfaces are left out.", "The level's depth is from the crystal's own cell, and the screening part from two runs of the supercell with the same settings, with the hole and without. There the hole's atom is a species of its own, and the others may have softer PAW files.", "The reference was calculated at its measured structure.", "The remaining notes are on the crystal's structure and ground state.", "r²SCAN puts the magnetic metals Cr, Fe and Co too low in energy beside many of their compounds, so one that has been made can seem unstable, most of all where that element is among its competing phases."], "caution": "Some of these results are doubtful; see the notes after them.", "values": {"binding_energy_from_the_fermi_level_eV": 156.52, "binding_energy_shift_eV": -0.48, "initial_state_part_eV": -0.46, "screening_part_eV": -0.02, "counted_from": "the Fermi level", "reference_counted_from": "the Fermi level"}, "structure": {"cell": {"a": 4.96, "c": 17.814}, "sites": [["La", "4c", 0, 0.5, 0], ["La", "4e", 0, 0, 0.1676], ["Fe", "2a", 0, 0, 0], ["Bi", "4e", 0, 0, 0.3562]], "relaxed_in": "r²SCAN+rVV10", "starting_structure": "a calculated one from the Alexandria database"}, "ground_state": {"method": "r²SCAN+rVV10", "program": "our DFT code", "energy_above_hull_meV_per_atom": 116, "magnetic_order": "ferromagnetic", "kind_of_order_is_decided_in_this_method": false}, "notes_on_the_results": {"notes": ["The spins were started in the crystal's ferromagnetic order. The reference, bismuth, is calculated with no moments allowed, so any shift includes what the moments themselves do.", "In the supercell of the reference, bismuth, the hole raises the Fermi level by 0.3 eV, so these energies may all be too low by up to that much.", "The remaining notes are on the crystal's structure and ground state.", "The magnetic order is undecided, since the lowest states are too close to rank with confidence. DFT often gives a metal weak moments that the real one lacks, so this one's may not be real."]}, "run_times": {"this_property": ["VASP, r²SCAN ground state with its core levels, 2 runs: 60 s (2 atoms, 15×15×15 k-mesh) and 52 min (7 atoms, 392 k-points, spin-polarised) on 16 vCPUs (AMD EPYC).", "VASP, r²SCAN ΔSCF core-level binding energy from a ground state and a core-hole run, 2 runs: 3.5 min (32 atoms, 3×3×3 k-mesh) and 6.9 h (56 atoms, 25 k-points, spin-polarised) on 16 vCPUs.", "Together these used 125 vCPU-hours.", "Its runs, timed or not, include those on its reference."]}}